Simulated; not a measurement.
{"material": "amorphous Si₆₀La₂₁Ca₁₉ oxynitride with 34% N", "family": "silicate glasses and oxynitrides", "design": {"base": "Si", "second": "Ca", "second_percent": 19, "third": "La", "third_percent": 21, "fourth": null, "fourth_percent": 0, "nitrogen": 34}, "nominal_atomic_percent": {"Ca": 7.73, "La": 8.55, "N": 20.16, "O": 39.14, "Si": 24.42}, "method": "One cell of this glass, which learned potentials quenched from the melt and DFT then relaxed. One cell's values scatter about the glass's. Springs kept the hot anions from pairing. So fast a quench leaves more disorder than a real glass has, and the composition may really crystallise or unmix. VASP then calculated the cells in r²SCAN+rVV10 at one k-point, without spin. A cell counts as relaxed if no force is over 0.15 eV/Å. A learned potential proposes how the ions follow a strain or a field, and directions in which it slides are pinned. That can leave one cell's modulus a fifth too high. The moduli are Voigt's averages, an upper bound. Neighbours are counted within 1.32 times the cation's usual distance to its three nearest anions, and their means are over the cations. The mean bond length averages each kind of bond's median. The formation energy is from the elements' crystals and molecules, whose runs had their own cutoff and k-meshes, with no correction. The electrons' responses are plain r²SCAN's. The spectrum is of independent electrons on a finer mesh, with the empty bands raised by HSE06's shift. Tauc's line is fitted where α is 30,000 to 200,000 per cm, and no gap is given where it ends well below the cells' lowest transitions. The index is at 633 nm, from ε∞ in a finite field, with that spectrum's dispersion.", "check_against_measurements": {"summary": "Against measurements on dense films and bulk glasses of oxides and oxynitrides, this method's mean error, and its root-mean-square error in a change, were: density 1% low and 5% (45 cases); Young's modulus 18% low and 21% (29 cases); index 1% high and 3% (34 cases); dielectric constant κ 3% low and 37% (76 cases); Tauc gap 13% low and 23% (31 cases, and 1 with no value). Over amorphous materials of all sorts, they were 1% high and 2% for 50 bond lengths, and 1% high and 13% for 53 coordination numbers. No formation energy or thermal conductivity was compared.", "properties": {"density": {"bar": "met", "least_change_taken_as_resolved": "12%"}, "Young's modulus": {"bar": "missed, with an error in a change of 21% (23% among films), against a bar of 11% and 64% for predicting no change", "least_change_taken_as_resolved": "26%"}, "refractive index": {"bar": "missed, with an error in a change of 4.1% among films, against a bar of 3.5% and 19% for predicting no change", "least_change_taken_as_resolved": "7%"}, "dielectric constant κ": {"bar": "missed, with an error in a change of 37% (45% among films), against a bar of 15% and 90% for predicting no change", "least_change_taken_as_resolved": "57%"}, "Tauc gap": {"bar": "missed, with an error in a change of 23%, against a bar of 9% and 39% for predicting no change", "least_change_taken_as_resolved": "26%"}, "mean bond length": {"bar": "missed, with an error in a change of 2.7% among films, against a bar of 2% and 22% for predicting no change", "least_change_taken_as_resolved": "4%"}, "mean coordination number": {"bar": "missed, with an error in a change of 13% (15% among films), against a bar of 10% and 69% for predicting no change", "least_change_taken_as_resolved": "17%"}}}, "atoms_in_the_cell": {"Ca": 8, "La": 9, "N": 21, "O": 40, "Si": 25}, "density_g_per_cm3": 3.775, "youngs_modulus_gpa": 96.517, "mean_coordination": 5.143, "mean_bond_length_angstrom": 2.115, "formation_energy_ev_per_atom": -2.565, "static_dielectric_constant": 11.702, "refractive_index": 1.863, "tauc_gap_ev": 5.063, "bulk_modulus_gpa": 81.521, "shear_modulus_gpa": 37.046, "electronic_dielectric_constant": 3.385, "hse06_gap_between_levels_at_gamma_ev": 4.74, "failures": [], "structure_from_the_learned_potential": {"cubic_cell_side_angstrom": 11.216, "positions_angstrom": {"Ca": [[6.969, 1.608, 6.822], [0.201, 6.697, 2.341], [9.948, 3.439, 5.755], [3.206, 0.804, 1.019], [9.089, 0.164, 9.624], [3.113, 5.951, 1.068], [1.023, 6.429, 6.198], [0.427, 2.605, 9.639]], "La": [[6.097, 3.693, 0.455], [3.202, 9.006, 3.316], [6.902, 0.522, 2.899], [2.972, 2.686, 6.541], [8.252, 6.917, 1.046], [4.812, 6.944, 6.677], [7.766, 5.197, 8.243], [0.649, 9.324, 0.465], [0.503, 0.643, 3.824]], "N": [[9.438, 2.229, 10.877], [4.94, 0.446, 6.467], [6.486, 3.828, 6.89], [2.753, 10.031, 7.656], [10.041, 9.87, 4.871], [4.994, 1.726, 10.468], [3.717, 3.794, 8.875], [9.684, 10.931, 7.064], [7.995, 4.841, 10.803], [0.369, 0.346, 8.854], [2.469, 10.314, 10.37], [3.116, 1.118, 8.497], [6.607, 8.008, 10.857], [10.017, 8.677, 2.258], [8.009, 2.743, 2.027], [6.915, 5.335, 2.377], [7.304, 11.01, 5.233], [2.762, 2.512, 3.718], [9.263, 0.26, 1.943], [7.388, 9.43, 1.839], [9.688, 4.943, 2.689]], "O": [[4.551, 6.965, 2.77], [9.955, 2.262, 7.765], [4.044, 7.988, 9.975], [5.838, 6.445, 8.759], [4.729, 9.793, 0.569], [1.338, 4.629, 2.384], [0.765, 1.396, 6.254], [0.153, 7.595, 4.334], [9.36, 8.162, 6.942], [1.325, 3.97, 7.803], [7.1, 0.911, 8.818], [5.043, 10.502, 3.923], [0.238, 3.385, 4.041], [7.302, 6.643, 6.482], [2.747, 6.179, 7.793], [2.258, 4.836, 5.056], [4.993, 5.781, 11.167], [10.822, 2.327, 1.956], [4.955, 10.473, 9.175], [9.513, 9.691, 11.132], [10.875, 6.924, 11.131], [5.543, 5.423, 4.727], [2.378, 2.319, 10.808], [1.949, 10.332, 4.966], [1.743, 10.67, 2.147], [7.83, 3.956, 4.513], [9.729, 5.669, 6.332], [1.987, 7.786, 1.603], [0.587, 8.917, 6.864], [9.447, 1.344, 4.854], [1.632, 5.345, 10.112], [6.827, 10.904, 10.984], [4.421, 4.386, 2.559], [4.958, 1.872, 2.138], [5.402, 2.874, 4.541], [8.776, 7.496, 4.427], [10.282, 4.687, 9.501], [2.771, 8.023, 5.67], [10.881, 4.357, 0.489], [5.458, 9.005, 6.114]], "Si": [[3.587, 2.337, 9.702], [10.04, 8.445, 3.928], [5.431, 5.681, 3.089], [9.321, 1.83, 1.346], [10.969, 3.903, 2.376], [2.068, 9.367, 6.251], [8.152, 4.235, 2.883], [5.984, 0.542, 9.872], [3.947, 9.56, 10.325], [9.022, 9.876, 1.478], [1.808, 3.894, 3.861], [5.416, 7.018, 10.2], [10.877, 0.971, 7.401], [8.777, 6.944, 5.964], [10.295, 9.409, 6.541], [4.087, 11.094, 7.736], [8.95, 11.133, 5.414], [0.072, 5.518, 10.536], [6.36, 4.069, 5.281], [9.355, 3.909, 10.78], [2.438, 4.856, 8.645], [1.952, 11.041, 8.9], [6.417, 9.435, 0.479], [5.681, 10.448, 5.447], [4.348, 2.845, 3.264]]}}, "structure_relaxed_by_dft": {"cubic_cell_side_angstrom": 11.216, "positions_angstrom": {"Ca": [[7.023, 1.59, 6.839], [0.206, 6.698, 2.336], [9.968, 3.434, 5.785], [3.195, 0.814, 1.011], [9.102, 0.175, 9.626], [3.125, 5.969, 1.076], [1.033, 6.404, 6.185], [0.433, 2.628, 9.602]], "La": [[6.083, 3.686, 0.463], [3.198, 9.018, 3.308], [6.908, 0.536, 2.899], [2.978, 2.658, 6.521], [8.231, 6.922, 1.092], [4.812, 6.966, 6.675], [7.767, 5.193, 8.241], [0.661, 9.319, 0.443], [0.485, 0.646, 3.811]], "N": [[9.45, 2.227, 10.88], [4.95, 0.486, 6.471], [6.517, 3.802, 6.9], [2.763, 10.028, 7.645], [10.04, 9.866, 4.857], [4.989, 1.727, 10.468], [3.717, 3.789, 8.848], [9.677, 10.922, 7.059], [7.99, 4.842, 10.806], [0.373, 0.346, 8.855], [2.479, 10.331, 10.374], [3.121, 1.113, 8.498], [6.602, 8.01, 10.871], [10.018, 8.664, 2.248], [8.01, 2.736, 2.033], [6.905, 5.321, 2.389], [7.296, 11.004, 5.223], [2.756, 2.492, 3.716], [9.285, 0.264, 1.961], [7.406, 9.43, 1.843], [9.681, 4.95, 2.689]], "O": [[4.548, 6.962, 2.789], [9.942, 2.248, 7.78], [4.044, 7.986, 9.986], [5.841, 6.46, 8.752], [4.73, 9.793, 0.588], [1.348, 4.634, 2.383], [0.754, 1.404, 6.257], [0.147, 7.577, 4.334], [9.347, 8.16, 6.921], [1.32, 3.986, 7.774], [7.115, 0.903, 8.836], [5.026, 10.53, 3.918], [0.242, 3.4, 4.048], [7.279, 6.64, 6.467], [2.751, 6.196, 7.788], [2.284, 4.826, 5.053], [4.992, 5.773, 11.164], [10.827, 2.337, 1.962], [4.964, 10.473, 9.186], [9.538, 9.724, 11.133], [10.886, 6.92, 11.131], [5.53, 5.4, 4.746], [2.374, 2.328, 10.796], [1.937, 10.33, 4.963], [1.723, 10.685, 2.135], [7.834, 3.948, 4.522], [9.713, 5.663, 6.337], [1.989, 7.799, 1.61], [0.583, 8.911, 6.866], [9.429, 1.352, 4.866], [1.64, 5.329, 10.099], [6.825, 10.914, 11.007], [4.411, 4.377, 2.563], [4.96, 1.868, 2.132], [5.408, 2.862, 4.537], [8.764, 7.493, 4.415], [10.281, 4.68, 9.496], [2.761, 8.01, 5.646], [10.884, 4.361, 0.492], [5.399, 9.051, 6.132]], "Si": [[3.588, 2.341, 9.687], [10.037, 8.437, 3.92], [5.421, 5.666, 3.107], [9.327, 1.828, 1.35], [10.966, 3.913, 2.381], [2.069, 9.357, 6.248], [8.152, 4.228, 2.892], [5.985, 0.544, 9.883], [3.948, 9.561, 10.338], [9.036, 9.885, 1.485], [1.818, 3.888, 3.857], [5.419, 7.018, 10.203], [10.87, 0.956, 7.402], [8.759, 6.936, 5.953], [10.291, 9.405, 6.532], [4.096, 11.094, 7.727], [8.945, 11.124, 5.405], [0.082, 5.51, 10.531], [6.367, 4.054, 5.293], [9.351, 3.906, 10.783], [2.445, 4.859, 8.625], [1.958, 11.041, 8.895], [6.423, 9.438, 0.493], [5.666, 10.481, 5.445], [4.343, 2.834, 3.267]]}}, "run_times": ["melt and quench on the learned potential PET-MAD-S 1.6 (with VASP's single points, to correct its pressure), 6 runs (101 to 103 atoms): 6,497 to 7,190 s each on 4 vCPUs (AMD EPYC).", "r²SCAN+rVV10 relaxation in VASP, 6 runs (101 to 103 atoms): 371 to 2,497 s each on 16 vCPUs (AMD EPYC, Intel Xeon).", "r²SCAN response to a field in VASP, 4 runs (101 to 103 atoms): 2,423 to 3,950 s each on 16 vCPUs (AMD EPYC).", "r²SCAN+rVV10 force constants in VASP, 4 runs (101 to 103 atoms): 602 to 830 s each on 16 vCPUs (AMD EPYC, Intel Xeon).", "r²SCAN+rVV10 elastic constants in VASP, 6 runs (101 to 103 atoms): 918 to 1,447 s each on 16 vCPUs (AMD EPYC, Intel Xeon).", "HSE06 levels in VASP, 4 runs (101 to 103 atoms): 305 to 371 s each on 16 vCPUs (AMD EPYC, Intel Xeon).", "r²SCAN optical spectrum in VASP, 4 runs (101 to 103 atoms): 679 to 1,697 s each on 16 vCPUs (AMD EPYC, Intel Xeon)."]}